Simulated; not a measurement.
{"formula": "NaScAs2O7", "space_group": "C2", "property": "band gap", "method": {"name": "HSE06, without phonons or spin–orbit coupling, but for the values that name the coupling", "program": "dft"}, "notes": ["Coordinates of k are in the reciprocal axes of the conventional cell."], "values": {"band_gap_eV": 5.86, "gap_type": "indirect", "valence_top_at": "zone-boundary point k = (0, 0, 0.5)", "conduction_bottom_at": "Γ", "least_direct_gap_eV": 5.9, "least_direct_gap_at": "Γ", "band_gap_with_spin_orbit_eV": 5.86}, "structure": {"cell": {"a": 6.959, "b": 8.74, "c": 4.828, "beta": 101.97}, "sites": [["Na", "2a", 0, 0, 0], ["Sc", "2a", 0, 0.3851, 0], ["As", "4c", 0.2143, 0.7162, 0.414], ["O", "2b", 0, 0.7925, 0.5], ["O", "4c", 0.123, 0.2051, 0.2807], ["O", "4c", 0.1685, 0.5476, 0.2535], ["O", "4c", 0.2384, 0.3531, 0.8039]], "relaxed_in": "r²SCAN", "starting_structure": "a calculated one from the Materials Project"}, "ground_state": {"method": "r²SCAN", "program": "dft", "energy_above_hull_meV_per_atom": 0, "band_gap_eV": 4.62, "magnetic_order": "none"}, "notes_on_the_results": {"notes": ["Spin–orbit coupling doesn't change the gap in r²SCAN on this structure, and so is taken not to change HSE06's."], "on_the_method": {"known_error": "In our tests on crystals other than halides to which it gave 4 to 6 eV, HSE06 missed 14 measured band gaps by 0.4 eV on average, nearly always too narrow, and 28 edges of absorption by as much, either way."}}, "run_times": {"this_property": ["HSE06 single point with band energies (11 atoms, 36 k-points, bands at 5 k-points): 16 s on 16 vCPUs (AMD EPYC).", "r²SCAN+SOC single point with band energies (11 atoms, 75 k-points, with a search for the band edges over many further k-points): 23 s on 16 vCPUs (AMD EPYC).", "Together these used 10 vCPU-minutes.", "Of these, the runs added for a study of the band edges with spin–orbit coupling (methods run: r²SCAN+SOC) used 6.1 vCPU-minutes.", "A calculation may also rest on runs that weren't added for it."]}}